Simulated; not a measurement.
{"formula": "Cs2ZnGe3S8", "space_group": "P2_1/c", "property": "the band gap in the modified Becke–Johnson potential, a semilocal stand-in for a hybrid", "method": {"name": "the mBJ potential, starting from the crystal as relaxed in r²SCAN+rVV10", "program": "VASP 6.6.1", "run_in": "mBJ", "in_general": "Tran and Blaha's potential (2009) is made for gaps. It is self-consistent on the ground state's structure and magnetic order, without spin–orbit coupling. In our tests against measured gaps, it erred by 0.2 eV without bias for 29 common s–p semiconductors, where r²SCAN was 0.55 too low. mBJ averaged 0.7 too low for wide-gap insulators, 0.4 for empty d shells and 1.3 for copper(I). Open d shells can be far off. VASP gives the potential and its levels, and our own scripts find the band edges.", "caveats": ["The authors of mBJ fitted its two parameters to the measured band gaps of 23 solids, and this crystal may have been among them."]}, "structure": {"cell": {"a": 7.254, "b": 16.974, "c": 15.147, "beta": 125.58}, "sites": [["Cs", "4e", 0.1738, 0.0588, 0.3909], ["Cs", "4e", 0.2118, 0.6523, 0.4404], ["Zn", "4e", 0.1977, 0.1462, 0.7375], ["Ge", "4e", 0.3107, 0.6467, 0.7697], ["Ge", "4e", 0.4689, 0.0217, 0.1966], ["Ge", "4e", 0.4718, 0.6843, 0.207], ["S", "4e", 0.1984, 0.6453, 0.8757], ["S", "4e", 0.1578, 0.5433, 0.6508], ["S", "4e", 0.157, 0.7501, 0.1521], ["S", "4e", 0.3261, 0.0333, 0.8474], ["S", "4e", 0.317, 0.2358, 0.3357], ["S", "4e", 0.3515, 0.1417, 0.12], ["S", "4e", 0.3463, 0.5638, 0.1297], ["S", "4e", 0.32, 0.1483, 0.6264]], "relaxed_in": "r²SCAN+rVV10", "starting_structure": "a calculated one from the Open Quantum Materials Database"}, "values": {"band_gap_in_mBJ_in_eV": 3.08, "excess_of_the_least_direct_gap_over_the_band_gap_in_mBJ_in_eV": 0.09}, "notes_on_the_results": {"notes": ["Band gap in mBJ, by VASP, on the structure that r²SCAN+rVV10 gave: 3.08 eV, indirect, from a point near k = (0.49, 0.08, −0.76) to Γ. The least direct gap is 3.17 eV, at a point near k = (0, 0.17, 0). Here k is in the reciprocal axes of the conventional cell.", "The potential's strength c, which follows from the cell's mean of |∇ρ|/ρ, is 1.29. Becke and Johnson's own potential has c = 1.", "Band gap in r²SCAN+rVV10 itself, by our DFT code in the ground state: 2.41 eV, indirect, from a point near k = (0.5, 0, −0.72) to Γ."]}, "run_times": {"this_calculation": ["VASP, mBJ ground state and band-edge search (56 atoms, 8 k-points): 3.8 h on 16 vCPUs (AMD EPYC)."]}}